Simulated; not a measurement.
{"formula": "Sr2Au3Al", "space_group": "Pmm2", "property": "Mössbauer parameters", "of": {"nucleus": "197Au"}, "method": {"name": "r²SCAN", "program": "dft", "known_error": "Those of linear gold(I) were 11 to 38% too small, and those of square-planar gold(III) up to 1.9 mm/s off, most of all where the measured one is near zero."}, "notes": ["Spin–orbit coupling is left out, which can move the gradients at and beside Au. In our tests it moved some heavy elements' by next to nothing, and Bi's in Bi₂Se₃ by over half.", "Where the asymmetry is near 1, the signs and Vzz's axis say little.", "The line was fitted to shifts from −1.47 to +2.45 mm/s, so one outside that range may be further off."], "values": {"sites": {"Au1": {"isomer_shift_mm_per_s": null, "quadrupole_splitting_mm_per_s": 3.4, "Vzz_1e21_V_per_m2": 32.0, "asymmetry": 0.05, "Vzz_axis": "along a"}, "Au2": {"isomer_shift_mm_per_s": null, "quadrupole_splitting_mm_per_s": 3.36, "Vzz_1e21_V_per_m2": 30.8, "asymmetry": 0.44, "Vzz_axis": "along a"}, "Au3": {"isomer_shift_mm_per_s": null, "quadrupole_splitting_mm_per_s": 3.59, "Vzz_1e21_V_per_m2": 30.7, "asymmetry": 0.81, "Vzz_axis": "along a"}}}, "structure": {"cell": {"a": 4.129, "b": 4.564, "c": 8.134}, "sites": [["Sr", "1a", 0, 0, 0], ["Sr", "1b", 0, 0.5, 0.4686], ["Au", "1c", 0.5, 0, 0.3251], ["Au", "1c", 0.5, 0, 0.6708], ["Au", "1d", 0.5, 0.5, 0.1208], ["Al", "1d", 0.5, 0.5, 0.8081]], "relaxed_in": "r²SCAN", "starting_structure": "a calculated one from the Alexandria database"}, "ground_state": {"method": "r²SCAN", "program": "dft", "energy_above_hull_meV_per_atom": 46, "magnetic_order": "none"}, "notes_on_the_results": {"notes": ["The parameters are for atoms at rest. Velocities are for the γ ray of 77.3 keV. The splitting has the sign of eQVzz, for the ground level's tabulated quadrupole moment Q of +547 mb (Stone, IAEA, INDC(NDS)-0833, 2021). A site's number counts its element's sites in the structure's order.", "At Au1 the isomer shift comes out as +5.35 mm/s.", "At Au2 the isomer shift comes out as +5.54 mm/s.", "At Au3 the isomer shift comes out as +5.93 mm/s.", "By Löwdin's projections in the DFT code, Au1's d orbitals hold 9.72 electrons, and dxy + dx²−y² − (dxz + dyz)/2 − dz² is −0.01, with z along the axis of Vzz; Au2's d orbitals hold 9.66 electrons, and dxy + dx²−y² − (dxz + dyz)/2 − dz² is −0.07, with z along the axis of Vzz; Au3's d orbitals hold 9.68 electrons, and dxy + dx²−y² − (dxz + dyz)/2 − dz² is −0.03, with z along the axis of Vzz. These counts move charge from anions to cations, so they compare only between sites with like neighbours, and to about 0.03 electron. A positive imbalance makes Vzz more positive, but uneven p orbitals, which aren't counted, often outweigh it.", "The isomer shift is against a source in Pt, from the density at the nucleus by a straight line that is fitted to the measured shifts of 12 sites. It misses those by nearly a fifth of their range, so the shift isn't given as a value."]}, "run_times": {"this_property": ["r²SCAN single point with electric field gradients (6 atoms, 2,548 k-points): 3.0 min on 4 vCPUs (Intel Xeon).", "r²SCAN single point with electric field gradients on a coarser k-mesh as a check (6 atoms, 1,274 k-points): 1.9 min on 4 vCPUs (Intel Xeon).", "r²SCAN single point (6 atoms, 576 k-points): 31 s on 4 vCPUs (AMD EPYC).", "Together these used 22 vCPU-minutes."]}}